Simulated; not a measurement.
{"formula": "Li2MnVSe4", "space_group": "P2/m", "property": "band gap", "method": {"name": "HSE06, without phonons or spin–orbit coupling", "program": "dft", "known_error": "In our tests HSE06 and r²SCAN disagreed on which magnets are half-metals, as on Co₂MnSi and Co₂FeSi, and we have no test of one spin's gap against measurement."}, "notes": ["HSE06 exaggerates a metal's splitting of the spins, and can make a half-metal of one that really has no such gap, or no moments.", "The calculation keeps the crystal's symmetry, so it could miss a gap that needs orbitals or charges to order, or atoms to pair.", "The remaining notes are on the crystal's structure and ground state.", "Without a U, r²SCAN can turn an insulating sulfide or selenide with moments into a metal, as r²SCAN did GaV₄S₈ in our tests, though most such metals had no gap in HSE06 either.", "r²SCAN can give a metal moments that are too large, or that the real one lacks, and can choose the wrong order."], "structure": {"cell": {"a": 6.503, "b": 3.674, "c": 6.67, "beta": 109.09}, "sites": [["Li", "1a", 0, 0, 0], ["Li", "1e", 0.5, 0.5, 0], ["Mn", "1f", 0, 0.5, 0.5], ["V", "1g", 0.5, 0, 0.5], ["Se", "2m", 0.2441, 0, 0.7292], ["Se", "2n", 0.26, 0.5, 0.2688]], "relaxed_in": "r²SCAN", "starting_structure": "a calculated one from the Alexandria database"}, "values": {"band_gap_eV": 0.0, "gap_of_one_spin_eV": 2.0}, "ground_state": {"method": "r²SCAN", "program": "dft", "energy_above_hull_meV_per_atom": 12, "band_gap_eV": 0.0, "magnetic_order": "ferromagnetic"}, "notes_on_the_results": {"notes": ["It is a half-metal in HSE06: the minority spin has a gap of 2.00 eV, with the Fermi level about 0.4 eV above the gap's lower edge.", "In r²SCAN it is a half-metal too."]}, "run_times": {"this_property": ["HSE06 single point with band energies, 2 runs (8 atoms, 96 k-points, bands at 13 k-points, spin-polarised): 77 to 90 s each on 16 vCPUs (Intel Xeon).", "PBEsol+U single point, 6 runs (8 atoms, 16 k-points, spin-polarised): 7 to 12 s each on 4 vCPUs (Intel Xeon), summing to 56 s.", "PBEsol+U search for the lowest filling of the orbitals (8 atoms, 16 k-points, spin-polarised, light settings): 69 s on 4 vCPUs (Intel Xeon).", "Together these used 53 vCPU-minutes."]}}